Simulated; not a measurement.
{"formula": "Y5Ge3C", "space_group": "P6_3/mcm", "property": "vacancy", "of": {"defect": "Y vacancy", "site": ["Y", "4d", "1/3", "2/3", 0], "charge": 0}, "method": {"name": "r²SCAN supercell, relaxed in a fixed cell", "program": "dft", "known_error": "In 25 pure metals the vacancy's energy was 0.3 eV from the measured one on average and up to 1.1 eV off; no alloy or metallic compound was checked, and of magnetic compounds only two oxides, whose O vacancies were 0.3 and 0.9 eV too high."}, "notes": ["It is in a supercell of 54 atoms that repeats every 10.7 Å.", "Its cell was run without spin, so no moment was looked for.", "In the compound the chemical potential of Y is at most its element's, and wherever it is lower, the vacancy costs less by as much.", "An element's sites are numbered in the order in which the structure lists them."], "caution": "Some of these results are doubtful; see the notes after them.", "values": {"formation_energy_with_its_atom_put_in_its_element_eV": 1.95, "the_same_with_no_atom_moved_eV": 3.34, "element_as": "hcp Y (space group P6_3/mmc, ferromagnetic in r²SCAN, unlike the real metal; the moments lower that metal by about 40 meV per Y atom)", "change_of_net_moment_muB": null}, "structure": {"cell": {"a": 8.479, "c": 6.523}, "sites": [["Y", "4d", "1/3", "2/3", 0], ["Y", "6g", 0.2205, 0, 0.25], ["Ge", "6g", 0.5892, 0, 0.25], ["C", "2b", 0, 0, 0]], "relaxed_in": "r²SCAN", "starting_structure": "a calculated one from the Materials Project"}, "ground_state": {"method": "r²SCAN", "program": "dft", "energy_above_hull_meV_per_atom": 34, "magnetic_order": "none"}, "notes_on_the_results": {"notes": ["Another defect let the crystal relax to a form that is 5 meV per atom lower, so the crystal may be unstable, though in a metal so small a gain may come from the sampling of k-points.", "Of the sites that DFT relaxed, the cheapest is Y1.", "Relaxing moves the nearest atoms: 6 Ge by 0.17 Å inwards; 2 Y by 0.43 Å inwards. The distances that shorten by 0.4 Å or more, to under 3.6 Å, are 3 Ge–Ge from 3.59 to 2.75 Å.", "One Y lies 9.1 Å away, about as far as the supercell reaches, yet its bond to one Y, which is 6.5 Å from the defect, goes from 3.26 to 3.40 Å. So the distortion may be that of the defect and its copies together, and a lone one's may differ. A learned potential (PET-OMat) gave DFT its first guess. It finds the crystal itself ready to distort, which may be its own error, so it didn't look for other minima, and one may be lower. From the undistorted crystal, DFT reached the same energy. A further site was relaxed only with that potential, which puts Y2 higher, though it can misrank them."]}, "run_times": {"this_property": ["The learned potential PET-OMat, relaxations of a supercell with a vacancy (53 atoms, 2 defect positions): 25 s on 16 vCPUs (Intel Xeon).", "r²SCAN relaxation in a fixed cell, 3 runs (3×3×3 k-mesh): from 29 s (53 atoms, 6 steps) to 1.7 min (53 atoms, 8 steps) on 16 vCPUs, summing to 3.2 min.", "r²SCAN single point, 3 runs: from 38 s (53 atoms, 112 k-points) to 39 s (53 atoms, 3×3×3 k-mesh) on 16 vCPUs, summing to 1.9 min.", "r²SCAN single point (18 atoms, 81 k-points): 27 s on 4 vCPUs (Intel Xeon).", "Together these used 91 vCPU-minutes.", "Its runs, timed or not, include those on the perfect crystal, but not any shared ones behind its element's energy."]}}